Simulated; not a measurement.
{"series": "Cd in place of Ga at the dislocations of GaP", "what_changes": "the dislocation", "about": "These values are gathered from the members' own records, and the series may have further members that aren't given here. A pair of members is compared in the methods that have both. The methods disagree on it if two put it in opposite orders, each by more than any stated margin, and it's otherwise too close to tell if one is within that margin. Signs are counted likewise. A percentage is null where the mean size is within the margin. Agreement between methods doesn't show that they're right.", "quantities": [{"quantity": "the binding energy at the best place found, with the Fermi level at mid-gap unless a note says otherwise, in eV (positive for attraction)", "methods_and_checks": ["Plane-wave PAW DFT, on periodic arrays of dislocations 1 to 4 nm apart. r²SCAN relaxed the structures, and the other methods are single points. This kind of calculation missed its small check against measurements. In Si, r²SCAN binds neutral O 44% and neutral B 90% more strongly than measured, and neutral Au 53% more weakly, though measurements average over sites. A weaker check of sites, mostly against images of nitride alloys, passed with 9 of 10: in eight cases in GaN, AlN and diamond (four from one experiment) r²SCAN puts the solute on the observed side of the core, as its size alone would, and in GaN it picks the dislocation that gathers more Al, but not the one that gathers more Mg. Binding energies in other hosts, and the charge levels, are unchecked."], "members": [{"member": "90° Shockley partial (Ga core; double period)", "note": "Its charge is +1 at the core and −1 in the perfect crystal. Its record lists doubts.", "r²SCAN": 0.05}, {"member": "90° Shockley partial (P core; double period)", "note": "Its charge is −1 at the core and −1 in the perfect crystal. In r²SCAN the clean cell would itself take up charge at that Fermi level, so the neutral line isn't the true reference there. Its record lists other doubts.", "r²SCAN": 0.87, "HSE06": 0.9, "dielectric-dependent r²SCAN hybrid": 0.9}, {"member": "30° Shockley partial (Ga core)", "note": "Its charge is +1 at the core and −1 in the perfect crystal. Its record lists doubts.", "r²SCAN": 0.04}, {"member": "30° Shockley partial (P core)", "note": "Its charge is −1 at the core and −1 in the perfect crystal. Its record lists doubts.", "r²SCAN": 0.66, "HSE06": 0.67, "dielectric-dependent r²SCAN hybrid": 0.68}, {"member": "perfect 60° dislocation (Ga core)", "note": "Its charge is −1 at the core and −1 in the perfect crystal. Its record lists doubts.", "r²SCAN": 0.8, "HSE06": 0.82, "dielectric-dependent r²SCAN hybrid": 0.82}, {"member": "perfect 60° dislocation (P core)", "note": "Its charge is −1 at the core and −1 in the perfect crystal. Its record lists doubts.", "r²SCAN": 0.78, "HSE06": 0.77, "dielectric-dependent r²SCAN hybrid": 0.8}, {"member": "Lomer edge dislocation (Ga core)", "note": "Its charge is −1 at the core and −1 in the perfect crystal. Its record lists doubts."}, {"member": "Lomer edge dislocation (P core)", "note": "Its charge is −1 at the core and −1 in the perfect crystal. Its record lists doubts.", "r²SCAN": 1.42, "HSE06": 1.43, "dielectric-dependent r²SCAN hybrid": 1.46}, {"member": "perfect screw dislocation (glide set)", "note": "Its charge is −1 at the core and −1 in the perfect crystal.", "r²SCAN": 0.6, "HSE06": 0.6, "dielectric-dependent r²SCAN hybrid": 0.62}]}]}